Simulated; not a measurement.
{"formula": "HfRhGa", "space_group": "P-62m", "property": "electric field gradients and quadrupole couplings", "method": {"name": "r²SCAN", "program": "dft", "known_error": "In our tests on 74 crystals, 83 quadrupole couplings of various elements lay typically 10% from the measured ones, and within 25% four times in five, though small ones can be far off."}, "notes": ["The gradients are for atoms at rest. Vzz is the tensor's principal value of largest size. A coupling is the size of eQVzz/h, for the isotope's tabulated quadrupole moment Q (Stone, IAEA, INDC(NDS)-0833, 2021). A site's number counts its element's sites in the structure's order.", "Spin–orbit coupling is left out, which can move the gradients at and beside Hf. In our tests it moved some heavy elements' by next to nothing, and Bi's in Bi₂Se₃ by over half."], "caution": "Some of these results are doubtful; see the notes after them.", "structure": {"cell": {"a": 7.28, "c": 3.237}, "sites": [["Hf", "3f", 0.3894, 0, 0], ["Rh", "1a", 0, 0, 0], ["Rh", "2d", "1/3", "2/3", 0.5], ["Ga", "3g", 0.7239, 0, 0.5]], "relaxed_in": "r²SCAN", "starting_structure": "a calculated one from the Materials Project"}, "values": {"sites": {"Hf": {"Vzz_1e21_V_per_m2": -7.64, "asymmetry": 0.79, "isotope": "177Hf", "quadrupole_coupling_size_MHz": 623, "highest_NQR_line_MHz": 125}, "Rh1": {"Vzz_1e21_V_per_m2": 12.9, "asymmetry": 0.0}, "Rh2": {"Vzz_1e21_V_per_m2": 15.8, "asymmetry": 0.0}, "Ga": {"Vzz_1e21_V_per_m2": 5.59, "asymmetry": 0.09, "Vzz_axis": "along c", "isotope": "69Ga", "quadrupole_coupling_size_MHz": 23.1, "highest_NQR_line_MHz": 11.6}}}, "ground_state": {"method": "r²SCAN", "program": "dft", "energy_above_hull_meV_per_atom": 0, "magnetic_order": "none"}, "notes_on_the_results": {"notes": ["By Löwdin's projections, Ga's p orbital along the axis of Vzz holds 0.74 electrons, and the two across it 0.87 each on average. These counts move charge from anions to cations, so they compare only between sites with like neighbours, and to about 0.03 electron. In our tests an imbalance of under 0.2 electron followed the gradient poorly.", "At Hf, Rh1 and Rh2, a coarser mesh of k-points may change the gradient by up to a quarter, or by 0.04 × 10²¹ V/m² where it is small."]}, "run_times": {"this_property": ["r²SCAN single point with electric field gradients (9 atoms, 3,025 k-points): 17 s on 16 vCPUs (AMD EPYC).", "r²SCAN single point with electric field gradients (9 atoms, 1,620 k-points): 54 s on 4 vCPUs (AMD EPYC).", "r²SCAN single point (9 atoms, 735 k-points): 23 s on 4 vCPUs (AMD EPYC).", "Together these used 9.7 vCPU-minutes."]}}